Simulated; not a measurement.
{"material": "amorphous SiO₂/largely crystalline HfO₂ with an oxide layer of 75% Ba and 25% La", "family": "dipole layers between amorphous silica and largely crystalline hafnia", "design": {"dopant": "Ba", "codopant": "La", "share": 25}, "added_cations_1e14_per_cm2": {"Ba": 5.44, "La": 1.81}, "method": "Learned potentials made this structure. NEP89 quenched the two films, and PET-MAD relaxed them, and then, with every mass set to 25 u, melted the middle of the stack at 5000 K, held it at 3200 K for 4.5 ps, cooled it to 1400 K in 9 ps and then to 100 K, and relaxed it. r²SCAN at 500 eV (PAW, Γ point, dipole correction) then relaxed it for up to 12 steps, towards 0.12 eV/Å. Atoms tagged 0 stayed where the potentials put them, and those tagged 2 moved as one body. The undoped stacks' and crystalline oxides' values were calculated beforehand in the DFT code, with the same PAW files. A threshold shift is the vacuum step of a blank, which is the same stack with a layer of HfO₂, less this stack's.", "check_against_measurements": "This method missed its check: for six elements, differences between mean shifts were 0.32 V off, where 0.25 was allowed and predicting no change gives 0.44. That supports a large change's direction, and not its size. The other quantities are unchecked. No measured shift was compared for Ba.", "limits": "There is no silicon channel, gate metal or fixed charge, and the layer was put at the interface by hand. The potentials have no explicit long-range electrostatics. PET-MAD's energies favour large dipoles more than r²SCAN's do, so it probably exaggerates differences between layers. The slab's free faces can set its gap. The melt's height is fixed by an assumed volume for each oxide, which the added thickness mostly repeats.", "note": "This is one small glass. Its step scatters from glass to glass by 0.6 to 1.2 V, depending on the layer, so only the mean of many is a prediction. A state's shares are as the DFT code divides it among the atoms, and another division would give other shares.", "zero_of_the_shifts": "The blank only adds HfO₂ to HfO₂, which should shift nothing, yet its vacuum step lies 0.26 ± 0.05 V from that of the stack with no layer, for an unknown cause. So the zero of these shifts is unsure by about that much, and those from the blank were mostly more negative than the measured ones.", "threshold_shift_of_all_cells_V": {"mean": -1.266, "standard_error": 0.076, "cells": 128, "mean_from_the_stack_with_no_layer": -1.001}, "r2SCAN": {"vacuum_step_hafnia_less_silica_eV": -0.339, "slab_gap_eV": 4.297, "highest_filled_state_shares": {"O": 0.93, "Si": 0.0, "Hf": 0.04, "Ba": 0.01, "La": 0.02}, "lowest_empty_state_shares": {"O": 0.68, "Si": 0.14, "Hf": 0.05, "Ba": 0.13, "La": 0.01}, "threshold_shift_V": -1.585, "largest_force_left_eV_per_angstrom": 0.057, "dopants": {"Ba": {"effective_coordination_number": 5.29, "oxygen_bond_angstrom": 2.736, "share_of_its_oxygens_on_Si": 0.69, "share_of_its_oxygens_on_Hf": 0.31}, "La": {"effective_coordination_number": 5.79, "oxygen_bond_angstrom": 2.435, "share_of_its_oxygens_on_Si": 0.33, "share_of_its_oxygens_on_Hf": 0.67}}, "Si_O_Si_bridges": 43, "oxygens_on_one_Si": 10, "O_O_bonds": 0}, "structure_from_the_learned_potentials": {"cell_angstrom": [10.5, 10.5, 30.0], "elements": "O O O O O Si O Si O O O O Si O Si O Si O Si O O O O Si O Si Si Si O Si O O O Si O Si Si O Si Si O O Si O O Si O Si O O O O O O O Si Si O O O O Si O O O O O O Si O O Si O O O O Hf O Hf Hf Hf Hf O O O O O O O Hf O O O O O O Hf O Hf Hf O O O O O O Hf O O O O Hf O Hf O O O Hf O Hf O O O O Hf O O O O O Hf Hf Hf O O Hf Hf O O Hf O Hf Hf Hf Ba O O La Ba O La O O O O O O Ba Ba Ba Ba", "tags": "11101000101010011001111111101001000111111101001000110011101000000100001011211122222121222121112122121111212211212121222222112212221211111211211211111111111111111", "positions_angstrom": [[5.447, 0.528, 10.692], [2.443, 7.645, 10.046], [4.043, 7.003, 12.121], [7.817, 4.798, 8.2], [9.256, 5.186, 10.504], [1.522, 1.25, 6.449], [5.402, 3.393, 7.943], [4.64, 0.647, 6.58], [6.83, 0.244, 12.828], [2.52, 8.545, 5.629], [4.361, 4.598, 9.955], [1.077, 5.396, 6.929], [4.228, 0.752, 9.6], [9.558, 6.74, 8.161], [8.636, 4.002, 7.043], [9.336, 1.135, 9.431], [2.513, 7.392, 11.642], [3.071, 0.876, 6.335], [10.462, 2.067, 8.802], [2.056, 8.78, 12.365], [9.638, 7.732, 11.721], [5.147, 2.19, 12.748], [3.431, 2.045, 10.16], [8.694, 6.534, 11.402], [7.706, 6.01, 12.575], [7.37, 9.871, 14.137], [2.433, 10.272, 12.921], [1.106, 8.886, 6.346], [5.289, 4.599, 12.786], [4.436, 5.568, 5.948], [0.708, 10.421, 5.886], [0.84, 2.712, 10.074], [4.964, 9.688, 5.946], [10.241, 6.297, 6.741], [1.336, 2.779, 5.843], [5.768, 3.327, 13.797], [1.89, 4.82, 13.114], [4.103, 10.306, 12.905], [2.071, 2.358, 11.059], [5.347, 0.66, 12.34], [1.584, 6.159, 12.184], [7.717, 6.894, 10.016], [2.011, 4.146, 6.476], [6.39, 9.943, 15.422], [1.316, 8.785, 7.973], [4.153, 4.334, 8.427], [8.214, 6.566, 15.168], [5.995, 3.208, 6.418], [0.04, 7.7, 5.963], [4.352, 5.691, 7.568], [5.658, 6.642, 14.231], [7.336, 3.287, 13.907], [7.597, 3.036, 6.313], [9.241, 5.176, 6.074], [3.1, 10.107, 9.65], [7.274, 6.878, 13.933], [4.564, 5.962, 13.255], [9.753, 3.099, 7.784], [3.213, 5.4, 14.016], [5.626, 4.54, 5.553], [3.855, 8.33, 7.868], [4.02, 8.399, 6.238], [4.667, 7.1, 5.502], [5.421, 1.825, 5.814], [1.115, 1.322, 7.994], [1.952, 10.418, 14.431], [2.792, 3.655, 7.829], [5.012, 0.698, 8.164], [2.661, 8.774, 8.89], [3.067, 4.83, 5.434], [2.274, 3.57, 12.129], [8.626, 5.834, 9.129], [4.028, 0.335, 18.857], [5.726, 3.076, 20.837], [2.214, 2.085, 24.565], [5.648, 8.359, 20.626], [3.907, 9.428, 20.321], [5.684, 0.356, 20.93], [7.464, 8.483, 24.138], [2.212, 5.897, 23.043], [0.463, 8.484, 24.141], [0.464, 3.232, 24.14], [7.464, 7.01, 22.75], [9.201, 0.462, 20.847], [0.463, 9.734, 22.556], [9.082, 1.411, 17.117], [0.464, 1.761, 22.75], [5.714, 7.338, 24.564], [0.464, 4.484, 22.558], [5.686, 6.745, 18.942], [9.211, 9.777, 24.511], [4.036, 8.031, 18.716], [2.212, 5.647, 20.903], [0.415, 2.96, 18.794], [9.212, 2.085, 24.564], [9.22, 3.184, 20.626], [3.964, 8.483, 24.141], [7.462, 1.76, 22.75], [5.722, 1.679, 19.402], [5.713, 5.896, 23.042], [7.315, 8.078, 18.729], [2.222, 3.118, 20.498], [5.737, 5.62, 20.74], [9.808, 7.92, 17.487], [2.213, 7.336, 24.566], [9.294, 8.454, 20.384], [5.712, 0.647, 23.04], [9.213, 7.336, 24.566], [7.316, 0.27, 18.922], [1.959, 8.418, 20.111], [3.961, 4.482, 22.559], [0.457, 9.732, 20.483], [7.463, 9.734, 22.554], [2.287, 6.764, 18.924], [3.961, 9.733, 22.557], [4.17, 2.893, 18.786], [2.211, 9.778, 24.514], [2.212, 0.648, 23.041], [0.464, 7.011, 22.751], [9.213, 0.648, 23.039], [5.713, 2.087, 24.565], [5.712, 4.528, 24.516], [7.366, 2.834, 18.87], [9.187, 5.684, 20.931], [7.463, 3.232, 24.141], [3.963, 1.76, 22.751], [2.226, 6.454, 16.965], [3.963, 7.009, 22.754], [7.461, 4.484, 22.557], [2.21, 4.527, 24.517], [7.498, 4.266, 20.446], [9.213, 5.897, 23.041], [7.353, 9.415, 20.432], [0.409, 5.812, 18.988], [7.664, 5.531, 18.844], [2.177, 1.738, 18.913], [3.953, 4.184, 20.492], [9.213, 4.526, 24.514], [2.241, 0.366, 20.878], [9.26, 1.744, 19.092], [5.714, 9.778, 24.514], [0.464, 4.329, 20.413], [9.145, 6.915, 19.084], [3.963, 3.232, 24.142], [3.89, 10.308, 16.198], [5.547, 5.775, 17.194], [3.798, 5.456, 18.96], [8.319, 9.685, 16.97], [7.499, 4.267, 16.412], [5.051, 3.345, 15.238], [3.647, 4.54, 16.683], [0.502, 0.379, 18.86], [2.361, 1.925, 16.959], [0.815, 4.48, 14.228], [8.866, 10.203, 14.616], [1.843, 0.986, 11.969], [7.337, 8.411, 13.402], [6.502, 3.72, 10.662], [0.282, 1.857, 15.213], [0.348, 7.073, 15.203], [8.487, 9.754, 10.668]]}, "structure_after_r2SCAN": {"cell_angstrom": [10.5, 10.5, 30.0], "elements": "O O O O O Si O Si O O O O Si O Si O Si O Si O O O O Si O Si Si Si O Si O O O Si O Si Si O Si Si O O Si O O Si O Si O O O O O O O Si Si O O O O Si O O O O O O Si O O Si O O O O Hf O Hf Hf Hf Hf O O O O O O O Hf O O O O O O Hf O Hf Hf O O O O O O Hf O O O O Hf O Hf O O O Hf O Hf O O O O Hf O O O O O Hf Hf Hf O O Hf Hf O O Hf O Hf Hf Hf Ba O O La Ba O La O O O O O O Ba Ba Ba Ba", "tags": "11101000101010011001111111101001000111111101001000110011101000000100001011211122222121222121112122121111212211212121222222112212221211111211211211111111111111111", "positions_angstrom": [[5.382, 0.644, 10.67], [2.384, 7.617, 9.971], [3.929, 6.949, 12.006], [7.817, 4.798, 8.2], [9.21, 5.168, 10.511], [1.522, 1.25, 6.449], [5.402, 3.393, 7.943], [4.64, 0.647, 6.58], [6.716, 0.24, 12.704], [2.52, 8.545, 5.629], [4.377, 4.577, 9.953], [1.077, 5.396, 6.929], [4.182, 0.793, 9.572], [9.558, 6.74, 8.161], [8.636, 4.002, 7.043], [9.338, 1.118, 9.417], [2.405, 7.33, 11.551], [3.071, 0.876, 6.335], [10.462, 2.067, 8.802], [1.882, 8.69, 12.291], [9.538, 7.636, 11.914], [4.801, 2.015, 12.931], [3.34, 2.066, 10.098], [8.609, 6.489, 11.408], [7.482, 5.936, 12.426], [7.202, 9.79, 13.969], [2.324, 10.184, 12.812], [1.106, 8.886, 6.346], [5.03, 4.453, 12.646], [4.436, 5.568, 5.948], [0.708, 10.421, 5.886], [0.781, 2.748, 10.064], [4.964, 9.688, 5.946], [10.241, 6.297, 6.741], [1.336, 2.779, 5.843], [5.55, 3.261, 13.73], [1.693, 4.813, 13.002], [3.986, 10.111, 12.716], [2.002, 2.325, 11.031], [5.193, 0.6, 12.311], [1.464, 6.077, 11.972], [7.763, 6.954, 9.984], [2.011, 4.146, 6.476], [6.249, 9.98, 15.249], [1.316, 8.785, 7.973], [4.153, 4.334, 8.427], [8.076, 6.624, 14.944], [5.995, 3.208, 6.418], [0.04, 7.7, 5.963], [4.352, 5.691, 7.568], [5.494, 6.492, 14.092], [7.118, 3.197, 13.598], [7.597, 3.036, 6.313], [9.241, 5.176, 6.074], [3.101, 10.102, 9.645], [7.064, 6.848, 13.761], [4.394, 5.855, 13.102], [9.753, 3.099, 7.784], [3.021, 5.392, 13.882], [5.626, 4.54, 5.553], [3.855, 8.33, 7.868], [4.02, 8.399, 6.238], [4.667, 7.1, 5.502], [5.421, 1.825, 5.814], [1.115, 1.322, 7.994], [1.822, 10.374, 14.306], [2.792, 3.655, 7.829], [5.012, 0.698, 8.164], [2.661, 8.774, 8.89], [3.067, 4.83, 5.434], [2.147, 3.484, 12.155], [8.626, 5.834, 9.129], [3.763, 0.785, 18.558], [5.426, 3.548, 20.508], [1.914, 2.587, 24.217], [5.345, 8.822, 20.282], [3.617, 9.881, 19.995], [5.396, 0.824, 20.597], [7.164, 8.984, 23.79], [1.912, 6.398, 22.694], [0.163, 8.986, 23.792], [0.164, 3.734, 23.792], [7.164, 7.511, 22.402], [8.918, 0.944, 20.51], [0.163, 10.236, 22.208], [8.798, 1.936, 16.782], [0.164, 2.263, 22.402], [5.414, 7.84, 24.216], [0.164, 4.986, 22.209], [5.42, 7.174, 18.576], [8.911, 10.278, 24.163], [3.777, 8.517, 18.313], [1.918, 6.137, 20.554], [0.157, 3.411, 18.48], [8.912, 2.587, 24.216], [8.942, 3.67, 20.29], [3.664, 8.984, 23.793], [7.162, 2.262, 22.402], [5.428, 2.145, 19.087], [5.413, 6.398, 22.694], [7.045, 8.522, 18.399], [1.933, 3.594, 20.197], [5.455, 6.094, 20.39], [9.606, 8.361, 17.192], [1.913, 7.838, 24.218], [9.001, 8.932, 20.019], [5.412, 1.149, 22.691], [8.913, 7.838, 24.217], [7.013, 0.727, 18.596], [1.677, 8.91, 19.704], [3.661, 4.984, 22.211], [0.154, 10.181, 20.143], [7.163, 10.235, 22.206], [1.993, 7.233, 18.535], [3.661, 10.234, 22.209], [3.844, 3.348, 18.484], [1.911, 10.279, 24.166], [1.912, 1.149, 22.692], [0.164, 7.512, 22.403], [8.913, 1.15, 22.691], [5.413, 2.588, 24.217], [5.412, 5.03, 24.168], [7.083, 3.28, 18.579], [8.893, 6.177, 20.585], [7.163, 3.734, 23.792], [3.663, 2.262, 22.403], [1.992, 6.896, 16.595], [3.663, 7.511, 22.406], [7.161, 4.985, 22.209], [1.91, 5.029, 24.169], [7.205, 4.738, 20.117], [8.914, 6.399, 22.693], [7.046, 9.873, 20.104], [0.135, 6.256, 18.643], [7.392, 5.965, 18.496], [1.892, 2.169, 18.624], [3.652, 4.664, 20.168], [8.913, 5.028, 24.165], [1.931, 0.846, 20.513], [8.988, 2.224, 18.789], [5.414, 10.28, 24.165], [0.195, 4.801, 20.084], [8.862, 7.349, 18.754], [3.663, 3.734, 23.793], [3.723, 10.321, 16.118], [5.306, 6.164, 16.884], [3.51, 5.941, 18.633], [8.18, 10.129, 16.758], [7.358, 4.421, 16.172], [4.972, 3.484, 15.205], [3.455, 4.908, 16.437], [0.162, 0.813, 18.504], [2.105, 2.234, 16.678], [0.554, 4.556, 14.054], [8.738, 10.045, 14.362], [1.754, 0.901, 11.843], [7.019, 8.366, 13.185], [6.543, 3.646, 10.737], [0.214, 2.065, 14.996], [0.066, 7.512, 14.814], [8.517, 9.732, 10.729]]}, "run_times": ["melt and quench of 2 cells with the learned potential PET-MAD, 64 runs (161 atoms): 2,527 to 5,559 s each on 4 vCPUs (AMD EPYC, Intel Xeon).", "r²SCAN relaxation, 128 runs (161 atoms): 138 to 1,475 s each on 16 vCPUs (AMD EPYC, Intel Xeon).", "HSE06 single point, 4 runs (161 atoms): 414 to 770 s each on 16 vCPUs (AMD EPYC, Intel Xeon)."]}